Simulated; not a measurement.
{"formula": "VSe3", "space_group": "P2_1/m", "property": "dielectric response", "method": {"name": "PBEsol+U (U = 2.4 eV on V) perturbation theory, at 0 K", "program": "dft", "known_error": "In our tests of PBEsol on magnetic insulators, nearly all with a U, the electronic permittivity was typically 17% above the measured one (17 crystals, whose mean errors ran from 5 to 40%), and the static one typically 15% off, mostly too high, and at worst by about 43% (19, many measured at room temperature), but no tested crystal was made of layers or chains."}, "notes": ["HSE06, or a U, can also open a gap in a crystal that is really a metal, and an insulator's response then doesn't apply to it.", "The remaining notes are on the crystal's structure and ground state.", "A non-collinear magnetic order, of which none was calculated, may be lower.", "r²SCAN+rVV10 can give a metal moments that are too large, or that the real one lacks, and can choose the wrong order."], "caution": "The crystal's structure or ground state is in some doubt; see the notes after the results.", "values": {"static_permittivity": null, "electronic_permittivity": null, "ionic_permittivity": null, "refractive_index": null, "principal_refractive_indices": null, "birefringence": null, "reflectance_below_the_gap": null, "electronic_polarisability_Å3_per_formula_unit": null, "static_permittivity_tensor": null, "electronic_permittivity_tensor": null, "born_charges_e": null, "infrared_active_frequencies_cm-1": null, "permittivity_that_each_adds": null, "other_optical_frequencies_cm-1": null, "highest_polar_longitudinal_frequency_cm-1": null}, "structure": {"cell": {"a": 10.049, "b": 3.452, "c": 10.523, "beta": 107.21}, "sites": [["V", "2e", 0.0192, 0.25, 0.3222], ["V", "2e", 0.3596, 0.25, 0.7689], ["Se", "2e", 0.1209, 0.25, 0.5908], ["Se", "2e", 0.4434, 0.25, 0.1359], ["Se", "2e", 0.5494, 0.25, 0.3656], ["Se", "2e", 0.7718, 0.25, 0.1417], ["Se", "2e", 0.7829, 0.25, 0.6432], ["Se", "2e", 0.9445, 0.25, 0.8483]], "relaxed_in": "r²SCAN+rVV10", "starting_structure": "a guess, made by putting other elements into another crystal's structure, and relaxing or resizing it with learned potentials"}, "ground_state": {"method": "r²SCAN+rVV10", "program": "dft", "energy_above_hull_meV_per_atom": 48, "magnetic_order": "antiferromagnetic"}, "notes_on_the_results": {"notes": ["No permittivity is given. In r²SCAN+rVV10 the gap is under 0.3 eV, so the crystal was relaxed again in PBEsol+U, with a U of 2.4 eV on V. These results are for that crystal, and the structure that is given is the one from which it began. The new cell is 1.2% smaller. In PBEsol+U the crystal has no gap, so it screens a steady field completely.", "The crystal has no gap in r²SCAN+rVV10, and a separate run found one of 0.08 eV in HSE06.", "The remaining notes are on the crystal's structure and ground state.", "In its magnetic order, a distortion shifts atoms by up to 0.01 Å, which is averaged out in the structure that is given.", "The ground state's bands, in r²SCAN+rVV10, touch or overlap only slightly, and that functional can close a real gap."]}, "run_times": {"this_property": ["r²SCAN+U+rVV10 single point, 8 runs (32 atoms, 16 k-points, spin-polarised): 18 to 47 s each on 16 vCPUs (AMD EPYC), summing to 5.1 min.", "r²SCAN+U+rVV10 search for the lowest filling of the orbitals, 2 runs (32 atoms, 6 k-points, spin-polarised, light settings): 6.0 to 10 min each on 16 vCPUs (AMD EPYC).", "r²SCAN+U+rVV10 relaxation, 4 runs (32 atoms, spin-polarised): from 2.3 min (60 k-points, 2 steps) to 7.9 min (60 k-points, 10 steps) on 16 vCPUs (AMD EPYC), summing to 20 min.", "PBEsol+U single point, 4 runs (32 atoms, 16 k-points, spin-polarised): 12 to 20 s each on 16 vCPUs (AMD EPYC), summing to 69 s.", "PBEsol+U search for the lowest filling of the orbitals (32 atoms, 6 k-points, spin-polarised, light settings): 6.5 min on 16 vCPUs (AMD EPYC).", "PBEsol+U relaxation, 2 runs (32 atoms, spin-polarised): 2.1 min (128 k-points, 2 steps) and 11 min (60 k-points, 16 steps) on 16 vCPUs (AMD EPYC).", "PBEsol+U single point with band energies, 2 runs (32 atoms, 128 k-points, spin-polarised): 92 s (bands at 45 k-points) and 4.5 min (bands at 184 k-points) on 16 vCPUs (AMD EPYC).", "Together these used 18 vCPU-hours."]}}